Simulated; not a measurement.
{"formula": "RhCuAl2", "space_group": "P4/mmm", "property": "electric field gradients and quadrupole couplings", "method": {"name": "r²SCAN", "program": "dft", "known_error": "In our tests on 74 crystals, 83 quadrupole couplings of various elements lay typically 10% from the measured ones, and within 25% four times in five, though small ones can be far off."}, "notes": ["The gradients are for atoms at rest. Vzz is the tensor's principal value of largest size. A coupling is the size of eQVzz/h, for the isotope's tabulated quadrupole moment Q (Stone, IAEA, INDC(NDS)-0833, 2021)."], "caution": "Some of these results are doubtful; see the notes after them.", "structure": {"cell": {"a": 4.191, "c": 2.987}, "sites": [["Rh", "1a", 0, 0, 0], ["Cu", "1c", 0.5, 0.5, 0], ["Al", "2e", 0, 0.5, 0.5]], "relaxed_in": "r²SCAN", "starting_structure": "a calculated one from the Alexandria database"}, "values": {"sites": {"Rh": {"Vzz_1e21_V_per_m2": -1.7, "asymmetry": 0.0}, "Cu": {"Vzz_1e21_V_per_m2": 0.43, "asymmetry": 0.0, "Vzz_axis": "along c", "isotope": "63Cu", "quadrupole_coupling_size_MHz": 2.29, "highest_NQR_line_MHz": 1.15}, "Al": {"Vzz_1e21_V_per_m2": -1.48, "asymmetry": 0.69, "isotope": "27Al", "quadrupole_coupling_size_MHz": 5.25, "highest_NQR_line_MHz": 1.46}}}, "ground_state": {"method": "r²SCAN", "program": "dft", "energy_above_hull_meV_per_atom": 63, "magnetic_order": "none"}, "notes_on_the_results": {"notes": ["By Löwdin's projections, Cu's d orbitals hold 9.72 electrons, and dxy + dx²−y² − (dxz + dyz)/2 − dz² is 0.00, with z along the axis of Vzz. These counts move charge from anions to cations, so they compare only between sites with like neighbours, and to about 0.03 electron. A positive imbalance makes Vzz more positive, but uneven p orbitals, which aren't counted, often outweigh it.", "At Rh and Al, a coarser mesh of k-points may change the gradient by up to a quarter, or by 0.04 × 10²¹ V/m² where it is small.", "The remaining notes are on the crystal's structure and ground state.", "The crystal lies 63 meV per atom above another structure of this formula, one built by analogy with a form of IrCuAl₂, in space group Cmme."]}, "run_times": {"this_property": ["r²SCAN single point with electric field gradients (4 atoms, 18,772 k-points): 11 s on 16 vCPUs (AMD EPYC).", "r²SCAN single point with electric field gradients (4 atoms, 7,200 k-points): 19 s on 4 vCPUs (Intel Xeon).", "r²SCAN single point (4 atoms, 3,872 k-points): 11 s on 4 vCPUs (Intel Xeon).", "Together these used 4.9 vCPU-minutes."]}}